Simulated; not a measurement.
{"formula": "ZnPtF6", "space_group": "R-3", "property": "point defect", "of": {"defect": "interstitial Zn"}, "method": {"name": "r²SCAN supercell at one k-point, searched from several starting structures in PBEsol, corrected for its size, and set against HSE06's band edges", "program": "VASP 6.6.1, with our DFT code for the band edges and the permittivity, and pydefect 0.10.1 for the correction", "known_error": "This sort of defect wasn't checked systematically, but donors' levels deeper than 0.1 eV were 0.4 eV from measured ones on average, and anion vacancies' 0.6 eV; formation energies were 0.5 eV off for Schottky and Frenkel pairs, nearly all in halides, and a like calculation of neutral oxygen vacancies was 0.8 eV off."}, "notes": ["Charges from +2 to −2 were calculated, in a supercell of 64 atoms whose images lie 9.9 Å apart. There, at one k-point, VASP relaxed 13 defect structures with PBEsol, and then, with r²SCAN, the best at each charge that the defect held. A relaxation stops, often at its first step in the second functional, once it is predicted to gain under 4 meV more in the first or 8 meV in the second, and that gain is counted. One that runs out of steps may have up to 50 meV left. The size correction (after Kumagai and Oba) uses a static permittivity of 5.3 to 6.1 by axis.", "The band edges are HSE06's, by our DFT code, 4.4 eV apart. Aligned by the mean electrostatic potential, HSE06's valence-band top lies 1.16 eV below r²SCAN's, and its conduction-band bottom 0.57 eV above r²SCAN's, whose gap is 2.62 eV with the supercell's settings. These values leave out spin–orbit coupling, which narrows the ground state's gap by 0.11 eV. Unless it is said below, a deep level stays put while those edges move, so its depth changes by that edge's shift.", "Each charge's spin was chosen in PBEsol, at a k-point that splits degenerate levels, so a higher one may be the true one. Only a few of its possible places were calculated, so a lower one may have been missed. Only the nearest neighbours are listed, so longer bonds may be left out.", "The remaining notes are on the crystal's structure and ground state.", "In our tests on compounds of Rh, Ir, Pd, Pt or Au with oxygen or a halogen, the gap in r²SCAN was typically 30 to 50% narrower than HSE06's, which may itself be too wide.", "With spin–orbit coupling a gap in r²SCAN is usually too narrow, so it needn't be nearer the real one than the gap without."], "caution": "Some of these results are doubtful; see the notes after them.", "values": {"stable_charges": null, "transition_levels": null, "formation_energy_with_fermi_level_at_valence_band_top_eV": null, "formation_energy_with_fermi_level_in_mid_gap_eV": null}, "structure": {"cell": {"a": 4.971, "c": 13.79}, "sites": [["Zn", "3a", 0, 0, 0], ["Pt", "3b", 0, 0, 0.5], ["F", "18f", 0.0084, 0.3556, 0.2488]], "relaxed_in": "r²SCAN", "starting_structure": "a measured one from the Crystallography Open Database"}, "ground_state": {"method": "r²SCAN", "program": "our DFT code", "energy_above_hull_meV_per_atom": 0, "magnetic_order": "none"}, "notes_on_the_results": {"notes": ["The defect's levels aren't settled, since at a charge of 0 and −2 a run didn't finish or didn't settle.", "The study goes on without counting those runs of the defect, so none of the numbers below is settled. As the Fermi level rises through the gap, the defect's charge goes from +2 to +1, then −1, then −2. (+2/+1) lies 2.03 eV above the valence-band top and 2.34 eV below the conduction-band bottom. (+1/−1) lies 3.59 eV above the valence-band top and 0.77 eV below the conduction-band bottom. It takes more than one electron at once (negative U), and there the charge 0 lies 0.12 eV higher. (−1/−2) lies 4.22 eV above the valence-band top and 0.14 eV below the conduction-band bottom.", "At a charge of +2, it has 6 F at 1.95 to 2.14 Å. At a charge of +1, with one unpaired electron and 72% of the atoms' spin on one Pt, it has 6 F at 1.97 to 2.13 Å. At a charge of −1, with one unpaired electron and 72% of the atoms' spin on one Pt, it has 6 F at 1.93 to 2.12 Å. At a charge of −2, with two unpaired electrons and 72% of the atoms' spin on two Pt, it has 4 F at 1.88 to 2.12 Å, and one F atom has moved 1.1 Å away from it.", "Formation energy, not settled: 2.62 eV with the Fermi level in mid-gap (−1.59 eV at the valence-band top and 3.12 eV at the conduction-band bottom), under the conditions of growth that favour the defect most, with a chemical potential, counted from the element at 0 K, of −3.83 eV for Zn, in equilibrium with elemental Pt and solid ZnF₂ from the Materials Project. Under the conditions that favour it least, it costs 2.44 eV more. Where the energy is below zero, the defect would form until it had moved the Fermi level.", "At a charge of +2 the defect can capture an electron from the conduction-band bottom, which frees 2.34 eV. Its luminescence isn't settled, since its levels aren't, so these numbers are only for information. The atoms then move, by 3.0 amu^½ Å in mass-weighted distance, and give 0.96 eV to phonons, so the emission peaks at 1.37 eV. Of that relaxation, 0.27 eV is the correction for the cell's size, mostly for the ions' polarisation beyond it. The motion and its forces are only those within the cell. By the forces that set off that motion, the phonons' mean energy is 35 meV, and so the Huang–Rhys factor is 28. That makes the band 0.43 eV wide at half its height in the cold, and 0.56 eV at 300 K. The two states' parabolas cross 0.49 eV up, which is the classical barrier to capture without light. Any error in HSE06's gap passes into these energies.", "At a charge of 0 and −2 at least one starting structure didn't settle, or rearranged the whole cell, and is left out. So near the conduction-band bottom, and at so high a charge, (−1/−2) may not lie in the gap at all, given the error of the correction for the cell's size."]}, "run_times": {"this_property": ["Our DFT code, r²SCAN single point (8 atoms, 98 k-points): 3 s on 4 vCPUs (Intel Xeon).", "Our DFT code, HSE06 single point with band energies (8 atoms, 98 k-points, bands at 1 k-point): 16 s on 16 vCPUs (Intel Xeon).", "Our DFT code, r²SCAN single point with band energies (8 atoms, 6×6×6 k-mesh, bands at 4 k-points): 5 s on 4 vCPUs (Intel Xeon).", "Our DFT code, r²SCAN DFPT Γ-point phonons, permittivity and Born charges with their ground state (8 atoms, 196 k-points): 1.9 min on 16 vCPUs (Intel Xeon).", "pydefect, finite-size charge corrections, 15 runs: 2 s each on 4 vCPUs (AMD EPYC), summing to 30 s.", "Its runs, timed or not, include those on the perfect crystal, and any on an element, but not those behind its hull of competing phases."]}}